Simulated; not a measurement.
{"formula": "ZnGeAsP", "space_group": "Cc", "property": "point defect", "of": {"defect": "Sb on Ge's site"}, "method": {"name": "r²SCAN supercell at one k-point, searched from several starting structures in PBEsol, corrected for its size, and set against HSE06's band edges", "program": "VASP 6.6.1, with our DFT code for the band edges and the permittivity, and pydefect 0.10.1 for the correction"}, "notes": ["Charges from +1 to −3 were calculated, in a supercell of 48 atoms whose images lie 10.3 Å apart. There, at one mean-value k-point, away from Γ, VASP relaxed 19 defect structures with PBEsol, and then, with r²SCAN, the best at each charge that the defect held. A relaxation stops, often at its first step in the second functional, once it is predicted to gain under 4 meV more in the first or 8 meV in the second, and that gain is counted. One that runs out of steps may have up to 50 meV left. The size correction (after Kumagai and Oba) uses a static permittivity of 13.3 to 13.7 by axis.", "The remaining notes are on the crystal's structure and ground state.", "The gap in r²SCAN is typically 20 to 30% too narrow, by our tests."], "caution": "Some of these results are doubtful; see the notes after them.", "structure": {"cell": {"a": 7.87, "b": 7.863, "c": 6.72, "beta": 125.5}, "sites": [["Zn", "4a", 0, 0.1345, 0], ["Ge", "4a", 0.0136, 0.3798, 0.5001], ["As", "4a", 0.1341, 0.1245, 0.7501], ["P", "4a", 0.1317, 0.3781, 0.2505]], "relaxed_in": "r²SCAN", "starting_structure": "a calculated one from the Open Quantum Materials Database"}, "values": {"host_band_gap_eV": 1.61, "stable_charges": [1, 0, -1], "transition_levels": [{"charges": "+1/0", "above_valence_band_eV": 1.24, "below_conduction_band_eV": 0.37}, {"charges": "0/-1", "above_valence_band_eV": 1.52, "below_conduction_band_eV": 0.09}], "formation_energy_with_fermi_level_at_valence_band_top_eV": {"+1": 0.33, "0": 1.57, "-1": 3.09, "-2": 5.43, "-3": 7.22}, "formation_energy_with_fermi_level_in_mid_gap_eV": 1.14, "growth_for_these_energies": {"favours_the_defect": "most", "chemical_potentials_from_elements_at_0_K_eV": {"Sb": 0.0, "Ge": -0.17}, "in_equilibrium_with": ["elemental Sb", "solid ZnGeP₂ from the Materials Project", "solid ZnP₂ from the Materials Project"]}, "unpaired_electrons": {"+1": 0, "0": 1, "-1": 0}, "capture_of_a_carrier": {"charge_before": 0, "captures": "hole", "zero_phonon_line_eV": 1.24, "relaxation_energy_eV": 0.21, "mean_phonon_energy_meV": 28, "huang_rhys_factor": 7.6, "classical_barrier_to_nonradiative_capture_eV": 1.24, "emission_peak_if_radiative_eV": 1.02, "emission_width_at_300_K_eV": 0.26}}, "ground_state": {"method": "r²SCAN", "program": "our DFT code", "energy_above_hull_meV_per_atom": 3, "magnetic_order": "none"}, "notes_on_the_results": {"notes": ["Aligned by the mean electrostatic potential, HSE06's valence-band top lies 0.23 eV below r²SCAN's, and its conduction-band bottom 0.21 eV above r²SCAN's, whose gap is 1.17 eV with the supercell's settings. Unless it is said below, a deep level stays put while those edges move, so its depth changes by that edge's shift.", "At a charge of +1, it has 2 P at 2.50 Å and 2 As at 2.59 Å, where Ge had 2 P at 2.34 Å and 2 As at 2.43 Å. At a charge of 0, with one unpaired electron and 75% of the atoms' spin on one As, two P and one Sb, it has 2 P at 2.55 to 2.59 Å and 2 As at 2.64 Å, where Ge had 2 P at 2.34 Å and 2 As at 2.43 Å. At a charge of −1, it has 2 P at 2.55 to 2.58 Å and 2 As at 2.62 to 2.94 Å, where Ge had 2 P at 2.34 Å and 2 As at 2.43 Å, and lies 0.8 Å off the site.", "These energies put the crystal 3 meV per atom above its competing phases of other formulas, which is within the functional's error, so it is taken as level with them, which narrows the chemical potentials' range or fixes them.", "At a charge of 0 the defect can capture a hole from the valence-band top, which frees 1.24 eV. The atoms then move, by 2.8 amu^½ Å in mass-weighted distance, and give 0.21 eV to phonons, so the emission peaks at 1.02 eV. By the forces that set off that motion, the phonons' mean energy is 28 meV, and so the Huang–Rhys factor is 7.6. That makes the band 0.18 eV wide at half its height in the cold, and 0.26 eV at 300 K. The two states' parabolas cross 1.2 eV up, which is the classical barrier to capture without light. Any error in HSE06's gap passes into these energies. Stiff modes rule the phonons' mean energy, so the Huang–Rhys factor is a lower bound. In our tests in GaN, this method's emission peaks were 0.15 to 0.9 eV too low.", "These further numbers aren't settled. At a charge of 0 the search for a trapped electron found one that is bound by 0.31 eV, but only 20% of it lies on its leading atom. The distortion that traps the electron costs 0.24 eV, so that its light would peak at 1.05 eV.", "At a charge of −2 and −3, where it isn't stable, the last carriers may be the band's own, which only so small a cell holds near the defect. The level (0/−1) lies inside r²SCAN's own conduction band, and would leave the gap if it moved with that edge to HSE06's. The level (0/−1) lies so near the conduction-band bottom that the charge −1 may not be stable. Only the nearest neighbours are listed, so longer bonds may be left out."], "on_the_method": {"known_error": "Twenty donors' levels were 0.15 eV from measured ones on average, but the seven deeper than 0.1 eV were 0.4 off and the worst 1.4; formation energies were 0.5 eV off for Schottky and Frenkel pairs, nearly all in halides, and a like calculation of neutral oxygen vacancies was 0.8 eV off."}}, "run_times": {"this_property": ["Our DFT code, r²SCAN single point (8 atoms, 60 k-points): 8 s on 4 vCPUs (AMD EPYC).", "Our DFT code, HSE06 single point with band energies (8 atoms, 100 k-points, bands at 3 k-points): 98 s on 16 vCPUs (AMD EPYC).", "Our DFT code, r²SCAN single point with band energies (8 atoms, 128 k-points, bands at 4 k-points): 13 s on 4 vCPUs (AMD EPYC).", "Our DFT code, r²SCAN DFPT Γ-point phonons, permittivity and Born charges with their ground state (8 atoms, 128 k-points, 432-point k-mesh for the density and further k-points of its own for the field's response): 1.7 min on 16 vCPUs (AMD EPYC).", "pydefect, finite-size charge corrections, 26 runs: 2 to 4 s each on 4 vCPUs, summing to 70 s.", "Its runs, timed or not, include those on the perfect crystal, and any on an element, but not those behind its hull of competing phases."]}}